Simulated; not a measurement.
{"formula": "Ba2NiIr3O12", "space_group": "C2/m", "property": "band gap", "method": {"name": "HSE06, without phonons or spin–orbit coupling", "program": "dft", "known_error": "In our tests HSE06 left no gap in two magnets that are measured to have one of about 1 eV or more."}, "notes": ["The calculation keeps the crystal's symmetry, so it could miss a gap that needs orbitals or charges to order, or atoms to pair.", "Spin–orbit coupling, which is left out, can open a gap in a partly filled 4d or 5d shell.", "An atomic sphere holds only a third to three quarters of a 4d or 5d ion's spin.", "The remaining notes are on the crystal's structure and ground state.", "The magnetic orders were compared without spin–orbit coupling, which is strong on Ir, and can change which is lowest.", "r²SCAN+U can choose the wrong magnetic order, or give one to a crystal that really has none."], "caution": "Some of these results are doubtful; see the notes after them.", "values": {"band_gap_eV": 0.0, "sizes_of_the_largest_moments_within_atomic_spheres_μB": {"Ir": 0.88, "O": 0.23}}, "structure": {"cell": {"a": 11.769, "b": 7.047, "c": 6.875, "beta": 123.25}, "sites": [["Ba", "4i", 0.3581, 0, 0.6222], ["Ni", "2a", 0, 0, 0], ["Ir", "2c", 0, 0, 0.5], ["Ir", "4e", 0.25, 0.25, 0], ["O", "4i", 0.0754, 0, 0.3165], ["O", "4i", 0.3335, 0, 0.0926], ["O", "8j", 0.1213, 0.1987, 0.0729], ["O", "8j", 0.1335, 0.1982, 0.6659]], "relaxed_in": "r²SCAN+U (U = 2.4 eV on Ni)", "starting_structure": "a calculated one from the Alexandria database"}, "ground_state": {"method": "r²SCAN+U", "program": "dft", "energy_above_hull_meV_per_atom": 81, "band_gap_eV": 0.0, "band_gap_with_spin_orbit_eV": 0.0, "magnetic_order": "ferrimagnetic"}, "notes_on_the_results": {"notes": ["It isn't counted as a half-metal in HSE06: the minority spin has a gap of 0.30 eV, but the Fermi level lies at or beyond its upper edge.", "HSE06's run for the gap ends with other moments than the ground state's: the net moment per formula unit goes from 0.61 to 1.00 μB.", "The remaining notes are on the crystal's structure and ground state.", "The crystal's relaxation began in space group R-3m with 18 atoms in the primitive cell, and didn't keep that symmetry.", "The crystal comes out as a metal with its U, which suits insulators: a U favours moments, and an order of charges or orbitals that would open a gap can be missed."]}, "run_times": {"this_property": ["HSE06 single point with band energies, 2 runs (18 atoms, 4×4×4 k-mesh, bands at 9 k-points, spin-polarised): 3.1 to 4.5 min each on 16 vCPUs (Intel Xeon).", "PBEsol+U single point, 6 runs (18 atoms, 12 k-points, spin-polarised): 11 to 17 s each on 4 vCPUs (Intel Xeon), summing to 84 s.", "PBEsol+U search for the lowest filling of the orbitals (18 atoms, 12 k-points, spin-polarised, light settings): 74 s on 4 vCPUs (Intel Xeon).", "Together these used 2.2 vCPU-hours."]}}